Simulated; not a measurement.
{"formula": "Co2PtSn4", "space_group": "R-3m", "property": "Bader charges", "method": {"name": "r²SCAN, with Bader's analysis of the density", "program": "our DFT code", "known_error": "In our tests on over 100 crystals, our DFT code's and VASP's mean charges of an element differed by 0.01 e in the median, and by about 0.3 e at most, in perchlorates, where our DFT code's match a calculation with all the electrons."}, "notes": ["Sites are numbered by element in the order of the structure's list, and are given only where an element's atoms differ by 0.05 e or more.", "A Bader charge is not an oxidation state: in a salt it's usually smaller, and in an alloy it also counts how the atoms share the space.", "Our own script averages the atoms' charges, and gives any maximum of the density on a bond between two like atoms of a non-metal or metalloid to those atoms.", "Electrons between the atoms, as in an electride, count as an atom's unless the density has a maximum there.", "The values leave out spin–orbit coupling.", "The remaining notes are on the crystal's structure and ground state.", "r²SCAN puts the magnetic metals Cr, Fe and Co too low in energy beside many of their compounds, so one that has been made can seem unstable, most of all where that element is among its competing phases. r²SCAN puts grey tin, the reference for Sn, about 0.1 eV per atom too far below white tin, the metal (against the real difference in Mehl et al., arXiv:2010.07168). So a metal's formation energy can be about 0.1 eV too high for each Sn atom, as our fit to measured intermetallics also finds, with a wide scatter. That changes its energy above the hull only where elemental Sn is a competing phase."], "caution": "The crystal's structure or ground state is in some doubt; see the notes after the results.", "values": {"mean_charges_e": {"Co": -0.37, "Pt": -1.07, "Sn": 0.45}, "charges_of_unlike_sites_e": {"Sn1": 0.27, "Sn2": 0.64}, "mean_basin_volumes_Å3": {"Co": 14.2, "Pt": 22.9, "Sn": 20.2}}, "structure": {"cell": {"a": 4.098, "c": 27.235}, "sites": [["Co", "6c", 0, 0, 0.0975], ["Pt", "3a", 0, 0, 0], ["Sn", "6c", 0, 0, 0.199], ["Sn", "6c", 0, 0, 0.3845]], "relaxed_in": "r²SCAN", "starting_structure": "a calculated one from the Alexandria database"}, "ground_state": {"method": "r²SCAN", "program": "our DFT code", "energy_above_hull_meV_per_atom": 88, "magnetic_order": "antiferromagnetic", "kind_of_order_is_decided_in_this_method": false}, "notes_on_the_results": {"notes": ["The remaining notes are on the crystal's structure and ground state.", "The magnetic order is undecided, since the lowest states are too close to rank with confidence. Only some starts reach its moments, and DFT often gives such a metal moments that the real one lacks, so this one's may not be real.", "In its magnetic order, a distortion strains the crystal by up to 0.2%, which is averaged out in the structure that is given."]}, "run_times": {"this_property": ["Our DFT code, r²SCAN single point with Bader charges (14 atoms, 392 k-points, spin-polarised): 61 s on 16 vCPUs (AMD EPYC)."]}}